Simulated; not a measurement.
{"formula": "GaAlSb2", "space_group": "P-4m2", "property": "point defect", "of": {"defect": "Mg on Al's site"}, "method": {"name": "r²SCAN+rVV10 supercell at one k-point, searched from several starting structures in PBEsol, corrected for its size, and set against HSE06's band edges, with the energies of the states that are stable or nearly so from a larger supercell of 96 atoms", "program": "VASP 6.6.1, with our DFT code for the band edges and the permittivity, and pydefect 0.10.1 for the correction", "known_error": "Twenty-four acceptors' levels were 0.26 eV from measured ones on average, and mostly too deep; formation energies were 0.5 eV off for Schottky and Frenkel pairs, nearly all in halides, and a like calculation of neutral oxygen vacancies was 0.8 eV off; those tests had no larger supercell, with which 21 acceptors' error fell from 0.22 to 0.16 eV."}, "notes": ["Charges from +1 to −1 were calculated, in a supercell of 48 atoms whose images lie 11.5 Å apart. There, at one mean-value k-point, away from Γ, VASP relaxed seven defect structures with PBEsol, and then, with r²SCAN+rVV10, the best at each charge that the defect held. A relaxation stops, often at its first step in the second functional, once it is predicted to gain under 4 meV more in the first or 8 meV in the second, and that gain is counted. One that runs out of steps may have up to 50 meV left. The size correction (after Kumagai and Oba) uses a static permittivity of 13.6.", "Only the nearest neighbours are listed, so longer bonds may be left out.", "The remaining notes are on the crystal's structure and ground state.", "Without spin–orbit coupling, a narrow gap in r²SCAN+rVV10 of a compound of Sb, Te, Hg or Tl can be too wide as well as too narrow.", "With spin–orbit coupling a gap in r²SCAN+rVV10 is usually too narrow, so it needn't be nearer the real one than the gap without."], "caution": "Some of these results are doubtful; see the notes after them.", "structure": {"cell": {"a": 4.338, "c": 6.129}, "sites": [["Ga", "1a", 0, 0, 0], ["Al", "1c", 0.5, 0.5, 0.5], ["Sb", "2g", 0, 0.5, 0.2487]], "relaxed_in": "r²SCAN+rVV10", "starting_structure": "an ordered model of a disordered alloy, made by putting other elements into a structure from the Materials Project or the Crystallography Open Database and relaxing it with the learned potential PET-OMat"}, "values": {"host_band_gap_eV": 1.1, "stable_charges": [0, -1], "transition_levels": [{"charges": "0/-1", "above_valence_band_eV": 0.02, "below_conduction_band_eV": 1.08, "kind": "shallow acceptor"}], "formation_energy_with_fermi_level_at_valence_band_top_eV": {"0": 0.9, "-1": 0.92}, "formation_energy_with_fermi_level_in_mid_gap_eV": 0.38, "growth_for_these_energies": {"favours_the_defect": "most", "chemical_potentials_from_elements_at_0_K_eV": {"Mg": -0.82, "Al": -0.47}, "in_equilibrium_with": ["elemental Sb", "solid GaSb from the Materials Project", "solid Mg₃Sb₂ from the Materials Project"]}}, "ground_state": {"method": "r²SCAN+rVV10", "program": "our DFT code", "energy_above_hull_meV_per_atom": 4, "magnetic_order": "none"}, "notes_on_the_results": {"notes": ["Aligned by the mean electrostatic potential, HSE06's valence-band top lies 0.17 eV below r²SCAN+rVV10's, and its conduction-band bottom 0.20 eV above r²SCAN+rVV10's, whose gap is 0.73 eV with the supercell's settings. These values leave out spin–orbit coupling, which narrows the ground state's gap by 0.21 eV. Unless it is said below, a deep level stays put while those edges move, so its depth changes by that edge's shift.", "With r²SCAN+rVV10, VASP also relaxed the states that are stable or nearly so in a larger supercell, of 96 atoms whose images lie 15.0 Å apart, and corrected them likewise. That changed their energies by 0.00 eV at −1. The results include those changes, while the structures and any other state's energy are the first cell's. Counting from the valence-band top, the first cell alone gave (0/−1) shallow, about 0.022 eV from the valence-band top by a hydrogen-like model.", "The level (0/−1) is shallow: no deeper state of its hole was found by a search that began in PBEsol, and a hydrogen-like model with a calculated band mass of 0.3 free-electron masses binds it by roughly 0.022 eV.", "At a charge of −1, it has 4 Sb at 2.73 Å, where Al had 4 Sb at 2.66 Å.", "These energies put the crystal 4 meV per atom above its competing phases of other formulas, which is within the functional's error, so it is taken as level with them, which narrows the chemical potentials' range or fixes them.", "With the Fermi level less than 0.17 eV below the conduction-band bottom its energy is below zero, so it would form until it had pushed the Fermi level back.", "Another form of this crystal is 1 meV per atom lower, so this one may be unstable to a distortion that this supercell can't hold."]}, "run_times": {"this_property": ["Our DFT code, r²SCAN single point, 2 runs (4 atoms): 5 s (72 k-points) and 13 s (360 k-points) on 4 vCPUs.", "Our DFT code, r²SCAN single point with band energies, 5 runs (4 atoms, 245 k-points): from 7 s (bands at 7 k-points) to 17 s (bands at 100 k-points) on 4 vCPUs, summing to 53 s.", "Our DFT code, HSE06 single point with band energies (4 atoms, 108 k-points, bands at 2 k-points): 31 s on 16 vCPUs (Intel Xeon).", "Our DFT code, r²SCAN DFPT Γ-point phonons, permittivity and Born charges with their ground state (4 atoms, 245 k-points, 1,568-point k-mesh for the density and further k-points of its own for the field's response): 66 s on 16 vCPUs (Intel Xeon).", "pydefect, finite-size charge corrections, 7 runs: 2 s each on 4 vCPUs, summing to 14 s.", "Its runs, timed or not, include those on the perfect crystal, and any on an element, but not those behind its hull of competing phases."]}}